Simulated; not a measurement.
{"formula": "NaSbP2S6", "space_group": "P2_1", "property": "Seebeck coefficient against doping and temperature", "of": {"carriers": "electrons"}, "method": {"name": "Boltzmann equation at a constant relaxation time, on HSE06's bands with spin–orbit coupling, as our own script fitted them to its levels and r²SCAN's", "program": "The DFT code and BoltzTraP2 26.3.1", "known_error": "In our only tests with gaps over 1 eV in r²SCAN, on three oxides and TiCoSb, whose gaps reach 2.2 eV, it fell short of all 14 measured coefficients, typically by a third. Our checks add no k-points between the lines that a note describes, so a value can occasionally be off by several times what they show, above all where many bands cross near an edge, as in a supercell."}, "notes": ["Each mass is that of one parabolic band with as many electrons and the same conductivity or Seebeck coefficient.", "The values without an axis are for grains of all orientations side by side. In so low a symmetry the axes are the conductivity's principal ones, which are found anew at each doping and temperature.", "While one sign of carrier conducts, the coefficient depends on how the relaxation time changes with energy, and not on its length. The second set of values has scattering in proportion to the density of states, which in doped crystals missed measurements by more, nearly always falling short, and sometimes had the wrong sign.", "The highest power factor is sought among the dopings of 10¹⁷ to 10²¹ per cm³ that give the coefficient the carriers' own sign, and leave the Fermi level within 0.5 eV of the gap.", "Doping only moves the Fermi level in the static crystal's bands, which is crude at 10²¹ per cm³. Phonon drag and polarons are left out, and whether the crystal can be so doped or so heated isn't calculated.", "The remaining notes are on the crystal's structure and ground state.", "The gap in r²SCAN is typically 20 to 30% too narrow, by our tests.", "With spin–orbit coupling a gap in r²SCAN is usually too narrow, so it needn't be nearer the real one than the gap without."], "caution": "The crystal's structure or ground state is in some doubt; see the notes after the results.", "structure": {"cell": {"a": 6.549, "b": 7.71, "c": 9.41, "beta": 92.62}, "sites": [["Na", "2a", 0.1883, 0, 0.0081], ["Sb", "2a", 0.3212, 0.7017, 0.4801], ["P", "2a", 0.1911, 0.2905, 0.3151], ["P", "2a", 0.3149, 0.5007, 0.1788], ["S", "2a", 0.0685, 0.7016, 0.7748], ["S", "2a", 0.1027, 0.6887, 0.1935], ["S", "2a", 0.159, 0.4057, 0.5131], ["S", "2a", 0.3765, 0.3974, -0.0047], ["S", "2a", 0.4083, 0.0976, 0.3245], ["S", "2a", 0.4341, 0.0771, 0.6943]], "relaxed_in": "r²SCAN", "starting_structure": "a calculated one from the Materials Project"}, "values": {"net_doping_per_cm3": [1e+18, 1e+19, 1e+20, 1e+21], "seebeck_coefficient_microvolt_per_K": {"300 K": [-601, -403, -213, -64], "600 K": [-684, -486, -289, -104], "900 K": [-721, -523, -325, -131]}, "seebeck_coefficient_with_scattering_by_density_of_states_microvolt_per_K": {"300 K": [-549, -352, -167, -35], "600 K": [-642, -444, -250, -80], "900 K": [-688, -490, -293, -107]}, "seebeck_coefficient_by_axis_microvolt_per_K": {"best conducting": {"300 K": [-629, -431, -239, -76], "600 K": [-704, -505, -308, -112], "900 K": [-729, -531, -332, -128]}, "second": {"300 K": [-604, -406, -215, -51], "600 K": [-680, -482, -285, -100], "900 K": [-727, -529, -332, -147]}, "third": {"300 K": [-542, -344, -148, 7], "600 K": [-608, -410, -212, -34], "900 K": [-657, -459, -262, -88]}}, "conductivity_over_relaxation_time_1e18_per_ohm_m_s": {"300 K": [0.011, 0.11, 1.1, 8.6], "600 K": [0.0092, 0.091, 0.9, 7.6], "900 K": [0.0077, 0.077, 0.76, 6.5]}, "conductivity_over_relaxation_time_by_axis_1e18_per_ohm_m_s": {"best conducting": {"300 K": [0.016, 0.16, 1.6, 17], "600 K": [0.016, 0.16, 1.6, 15], "900 K": [0.015, 0.15, 1.4, 13]}, "second": {"300 K": [0.0092, 0.092, 0.89, 7.2], "600 K": [0.0075, 0.075, 0.74, 5.9], "900 K": [0.0064, 0.064, 0.63, 5.4]}, "third": {"300 K": [0.0081, 0.08, 0.66, 1.6], "600 K": [0.0038, 0.038, 0.34, 1.4], "900 K": [0.0023, 0.023, 0.21, 1.2]}}, "fermi_level_above_the_conduction_band_bottom_eV": {"300 K": [-0.12, -0.06, 0.01, 0.13], "600 K": [-0.29, -0.17, -0.05, 0.12], "900 K": [-0.49, -0.31, -0.13, 0.09]}, "conductivity_mass_in_electron_masses": {"300 K": [2.5, 2.5, 2.7, 3.3], "600 K": [3.1, 3.1, 3.1, 3.7], "900 K": [3.6, 3.6, 3.7, 4.3]}, "seebeck_mass_in_electron_masses": {"300 K": [2.3, 2.3, 2.3, 2.2], "600 K": [2.2, 2.2, 2.2, 1.9], "900 K": [1.9, 1.9, 1.9, 1.7]}, "highest_power_factor_over_relaxation_time_1e10_W_per_m_K2_s": {"300 K": 5.4, "600 K": 10, "900 K": 13}, "doping_at_that_power_factor_per_cm3": {"300 K": 3e+20, "600 K": 4e+20, "900 K": 5e+20}, "seebeck_coefficient_at_that_power_factor_microvolt_per_K": {"300 K": -147, "600 K": -173, "900 K": -185}, "gap_of_these_bands_eV": 2.91}, "ground_state": {"method": "r²SCAN", "program": "dft", "energy_above_hull_meV_per_atom": 5, "magnetic_order": "none"}, "notes_on_the_results": {"notes": ["The bands are r²SCAN's, corrected by a fit to HSE06's own levels at 36 k-points. Near the edges the fit misses a point that is left out of it by about 5 meV, on average.", "The bands have a gap of 2.91 eV.", "Within 0.3 eV of their bottom, the conduction bands have minima at a point near k = (0.08, 0, 0.19) (2 valleys, in one spin–orbit branch) and at a point near k = (0.02, 0, 0.31) (2 valleys, in one spin–orbit branch, 0.28 eV higher). Here k is in the reciprocal axes of the conventional cell. Valleys with a barrier of under 15 meV between them count as one. Where the coupling parts the spins, a valley that is named for a point may lie beside it. Where two bands cross, the interpolation can make the crossing look like a valley.", "The sums count the calculated bands' states within 1.2 eV of the band edges, with BoltzTraP2's limit on the Fermi function's argument (fd._FD_XMAX) set to 60. For the second set, our script finds the mean squared velocity at each energy in bins of 0.005 meV, on up to eight randomly shifted k-meshes.", "BoltzTraP2 interpolated the bands from 780 k-points that symmetry leaves distinct, and misses further points near the edges by about 1 meV. The crystal's lattice planes lie up to 9.4 Å apart, so each k-point near a band edge was put on a line of 16 across the zone, at right angles to those planes. As a check, the sums were repeated with lines of half as many, and with a Fourier series that is smoother from one line to the next, each time with other random shifts. That changes the given tables of Seebeck coefficients and conductivities by 4% or less, with a coefficient's size taken as at least 86 μV/K and at most 500.", "The remaining notes are on the crystal's structure and ground state.", "The crystal lies 5 meV per atom above another structure of this formula, one from the Materials Project in space group P2_1/c."]}, "run_times": {"this_property": ["r²SCAN+SOC single point with band energies, 7 runs (20 atoms, 24 k-points): from 15 s (bands at 5 k-points) to 2.5 min (bands at 80 k-points) on 16 vCPUs, summing to 7.2 min.", "Gaussian-process model of a hybrid's correction to the bands, 3 runs: 1 to 3 s each on 4 vCPUs (AMD EPYC), summing to 6 s.", "HSE06+SOC single point with band energies, 3 runs (20 atoms, 12 k-points, light settings): from 3.1 min to 4.5 min (both of those: bands at 9 k-points) on 32 vCPUs (Intel Xeon), summing to 12 min.", "r²SCAN+SOC single point with band energies, 6 runs (20 atoms, 24 k-points): from 2.2 min (bands at 102 k-points) to 5.7 min (bands at 103 k-points) on 16 vCPUs (Intel Xeon), summing to 20 min.", "BoltzTraP2, band interpolation and Boltzmann transport, 3 runs (20 atoms, 34 bands): from 37 s (396 irreducible k-points) to 48 s (780 irreducible k-points) on 4 vCPUs (Intel Xeon), summing to 2.1 min.", "BoltzTraP2, band interpolation and search for valleys (20 atoms, 34 bands, 173 irreducible k-points): 6 s on 4 vCPUs (Intel Xeon).", "Together these used 14 vCPU-hours."]}}